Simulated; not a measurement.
{"formula": "Al2S3", "space_group": "I4_1/amd", "property": "point defect", "of": {"defect": "Tm on Al's site", "site": ["Al", "16h", 0, 0.0204, 0.6683]}, "method": {"name": "r²SCAN supercell at one k-point, searched from several starting structures in PBEsol, corrected for its size, and set against HSE06's band edges, with the 4f electrons of Tm held in the core, as many as Tm³⁺ has", "program": "VASP 6.6.1, with our DFT code for the band edges and the permittivity, and pydefect 0.10.1 for the correction", "known_error": "This sort of defect wasn't checked systematically, but donors' levels deeper than 0.1 eV were 0.4 eV from measured ones on average, and anion vacancies' 0.6 eV; any level at which the 4f shell of Tm gains or loses an electron is missing, and so is any charge that needs one; formation energies were 0.5 eV off for Schottky and Frenkel pairs, nearly all in halides, and a like calculation of neutral oxygen vacancies was 0.8 eV off."}, "notes": ["The 4f electrons of Tm are held in the core, so any band edge, level or trapping that they would bring is left out.", "An electron that might trap itself beside it wasn't sought. Only the nearest neighbours are listed, so longer bonds may be left out. HSE06 often makes so wide a gap too narrow, by a few tenths of an eV or, in the widest, by over 2 eV, so levels may lie further from one edge or both than is given, and one just inside the true gap may be missed. The edges' error also passes into the formation energies of charged states, and of those with a shallow or localised carrier.", "The remaining notes are on the crystal's structure and ground state.", "The gap in r²SCAN is typically 20 to 30% too narrow, by our tests."], "caution": "Some of these results are doubtful; see the notes after them.", "structure": {"origin_choice": 2, "cell": {"a": 7.049, "c": 29.966}, "sites": [["Al", "8c", 0, 0, 0], ["Al", "8e", 0, 0.25, 0.2047], ["Al", "16h", 0, 0.0204, 0.6683], ["S", "16h", 0, 0.0072, 0.7496], ["S", "16h", 0, 0.013, 0.078], ["S", "16h", 0, 0.0192, 0.4131]], "relaxed_in": "r²SCAN", "starting_structure": "a calculated one from the Materials Project"}, "values": {"host_band_gap_eV": 2.59, "stable_charges": [0], "transition_levels": [], "formation_energy_with_fermi_level_at_valence_band_top_eV": {"0": 0.81}, "formation_energy_with_fermi_level_in_mid_gap_eV": 0.81, "growth_for_these_energies": {"favours_the_defect": "most", "chemical_potentials_from_elements_at_0_K_eV": {"Tm": -2.91, "Al": 0.0}, "in_equilibrium_with": ["solid Tm₂S₃ from the Materials Project"]}}, "ground_state": {"method": "r²SCAN", "program": "our DFT code", "energy_above_hull_meV_per_atom": 0, "magnetic_order": "none"}, "notes_on_the_results": {"notes": ["Charges from +2 to −2 were calculated, in a supercell of 80 atoms whose images lie 10.0 Å apart. There, at one mean-value k-point, away from Γ, VASP relaxed 18 defect structures with PBEsol, and then, with r²SCAN, the best at each charge that the defect held. A relaxation stops, often at its first step in the second functional, once it is predicted to gain under 4 meV more in the first or 8 meV in the second, and that gain is counted. One that runs out of steps may have up to 50 meV left. The size correction (after Kumagai and Oba) uses a static permittivity of 10.2 to 10.7 by axis. Of three sites it is on the one that is lowest at a charge of 0, by 0.08 and 0.60 eV in PBEsol. Its other charges were started only there, and on another site its levels may differ.", "Aligned by the mean electrostatic potential, HSE06's valence-band top lies 0.46 eV below r²SCAN's, and its conduction-band bottom 0.05 eV above r²SCAN's, whose gap is 2.07 eV with the supercell's settings. Unless it is said below, a deep level stays put while those edges move, so its depth changes by that edge's shift.", "At a charge of 0, it has 6 S at 2.55 to 2.71 Å, where Al had 6 S at 2.33 to 2.51 Å. At a charge of +1 the defect has the localised hole. It is shared by two S, which close from 3.34 to 3.03 Å and hold 39% of its orbital each.", "The following capture's numbers are only for information, and aren't settled, since the energy of one of its two charges isn't. At a charge of +1 the defect can capture an electron from the conduction-band bottom, which frees 2.26 eV. The atoms then move, by 2.2 amu^½ Å in mass-weighted distance, and give 0.68 eV to phonons, so the emission peaks at 1.58 eV. Of that relaxation, 0.11 eV is the correction for the cell's size, mostly for the ions' polarisation beyond it. The motion and its forces are only those within the cell. By the forces that set off that motion, the phonons' mean energy is 40 meV, and so the Huang–Rhys factor is 17. That makes the band 0.39 eV wide at half its height in the cold, and 0.48 eV at 300 K. The two states' parabolas cross 0.92 eV up, which is the classical barrier to capture without light. Any error in HSE06's gap passes into these energies.", "A hole traps itself beside it by 0.33 eV, and in the perfect crystal by 0.28 eV, so the defect hardly binds it, and the energy and levels at a charge of +1 aren't counted.", "These numbers aren't settled, and are only for information. With the Fermi level at the valence-band top, the formation energy came out at 1.49 eV at a charge of +2 and 0.48 eV at +1. A localised carrier's energy is from an orbital of the distorted cell without it, and moves with its band edge from r²SCAN to HSE06. Counted from the valence-band top, the runs put the level (+1/0) at 0.33 eV."]}, "run_times": {"this_property": ["Our DFT code, r²SCAN single point (40 atoms, 25 k-points): 17 s on 4 vCPUs (AMD EPYC).", "Our DFT code, HSE06 single point with band energies (40 atoms, 25 k-points, bands at 1 k-point): 2.5 min on 32 vCPUs (AMD EPYC).", "Our DFT code, r²SCAN single point with band energies (40 atoms, 25 k-points, bands at 4 k-points): 9 s on 16 vCPUs (AMD EPYC).", "Our DFT code, r²SCAN DFPT Γ-point phonons, permittivity and Born charges with their ground state (40 atoms, 25 k-points, further k-points of its own for the field's response): 2.0 min on 16 vCPUs (AMD EPYC).", "pydefect, finite-size charge corrections, 17 runs: 2 to 8 s each on 4 vCPUs, summing to 51 s.", "Its runs, timed or not, include those on the perfect crystal, and any on an element, but not those behind its hull of competing phases."]}}